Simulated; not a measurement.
{"formula": "C20H14Br2", "space_group": "P2_1/c", "property": "effective masses", "method": {"name": "r²SCAN+rVV10 without spin–orbit coupling or phonons, as the bare bands' conductivity masses, averaged over each edge's carriers at 300 K", "program": "The DFT code and BoltzTraP2 26.3.1", "known_error": "We have no test on crystals of molecules or on bands as narrow as its electrons', whose masses depend strongly on the functional, and whose real carriers often hop as small polarons."}, "notes": ["A carrier's mass is the harmonic mean over directions.", "The distance to the next band is the least at one k-point, among the states within 0.1 eV of the edge.", "Values are capped at 50 mₑ. A heavier mass is only rough, and the interpolation's noise can make it far too light.", "Coordinates of k are in the reciprocal axes of the conventional cell.", "The remaining notes are on the crystal's structure and ground state.", "In a crystal of molecules, the gap in r²SCAN+rVV10 was typically 35 to 45% narrower than by G₀W₀ in our tests."], "structure": {"cell": {"a": 4.714, "b": 20.944, "c": 8.691, "beta": 121.98}, "sites": [["C", "4e", 0.014, 0.0786, 0.3944], ["C", "4e", 0.0715, 0.0266, 0.32], ["C", "4e", 0.1856, 0.5847, 0.6524], ["C", "4e", 0.2158, 0.1517, 0.6548], ["C", "4e", 0.2359, 0.6375, 0.5749], ["C", "4e", 0.2671, 0.0982, 0.5736], ["C", "4e", 0.3061, 0.6152, 0.2089], ["C", "4e", 0.3732, 0.5091, 0.9117], ["C", "4e", 0.4271, 0.5636, 0.8286], ["C", "4e", 0.4616, 0.1706, 0.8258], ["H", "4e", -0.017, 0.178, 0.5824], ["H", "4e", 0.0497, 0.0596, 0.9261], ["H", "4e", 0.0444, 0.6531, 0.4403], ["H", "4e", 0.1247, 0.5126, 0.3154], ["H", "4e", 0.263, 0.6649, 0.2291], ["H", "4e", 0.4395, 0.616, 0.1375], ["H", "4e", 0.4696, 0.5938, 0.342], ["Br", "4e", 0.3864, 0.2431, 0.9313]], "relaxed_in": "r²SCAN+rVV10", "starting_structure": "a measured one from the Crystallography Open Database"}, "values": {"electron_mass_mₑ": 7.0, "electron_masses_by_direction_mₑ": {"along a": 2.8, "along b": 18, "normal to the ab plane": "over 50"}, "electron_density_of_states_mass_mₑ": 11, "effective_density_of_conduction_states_at_300_K_per_cm3": 8.9e+20, "conduction_bottom_at": "zone-boundary point k = (0.5, 0.5, −0.5)", "distance_to_the_next_conduction_band_eV": 0.0, "hole_mass_mₑ": 2.9, "hole_masses_by_direction_mₑ": {"at 4° from a": 1.3, "at 4° from the normal to the ab plane": 7.1, "along b": 7.5}, "hole_density_of_states_mass_mₑ": 4.6, "effective_density_of_valence_states_at_300_K_per_cm3": 2.5e+20, "valence_top_at": "near k = (0.49, 0, −0.42)", "distance_to_the_next_valence_band_eV": 0.0}, "ground_state": {"method": "r²SCAN+rVV10", "program": "dft", "energy_above_hull_meV_per_atom": 124, "magnetic_order": "none"}, "notes_on_the_results": {"notes": ["Electrons, whose edge lies at the zone-boundary point k = (0.5, 0.5, −0.5): 2.78 mₑ along a, 17.7 along b and 70 normal to the ab plane, with a harmonic mean of 6.98. Their density-of-states mass, with all bands and valleys, is 10.8 mₑ. Two bands meet at the edge, to within 5 meV.", "The valence band comes within 0.02 eV of its top at the zone-boundary point k = (0.5, 0.5, −0.5) too."]}, "run_times": {"this_property": ["r²SCAN+rVV10 single point with band energies, 6 runs (72 atoms, 18 k-points): from 15 s (bands at 2 k-points) to 2.1 min (bands at 320 k-points) on 16 vCPUs (Intel Xeon), summing to 8.1 min.", "BoltzTraP2, band interpolation and Boltzmann transport (72 atoms, 6 bands, 464 irreducible k-points): 3 s on 4 vCPUs (Intel Xeon).", "Together these used 2.2 vCPU-hours."]}}